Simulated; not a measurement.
{"formula": "Na4CaP6O18", "space_group": "C2/c", "property": "orbital make-up of the electronic states", "method": {"name": "r²SCAN, with Löwdin's projections of the states", "program": "our DFT code", "known_error": "In our tests on 61 crystals, our DFT code and VASP agreed within 0.05 eV on a centre and 1 point on a share nine times in ten, but another choice of orbitals often changes a share by 10 to 60% of itself, and typically moves a centre by 0.1 eV, or by 0.3 for an early metal's d and 0.7 for a metal's p."}, "notes": ["Our DFT code projects the states on free atoms' orbitals, made orthogonal by Löwdin's method, and our own script averages over energy, so counts and shares are approximate.", "A shell's centre is the mean energy of the middle 80% of its filled states, over all its element's atoms, and its marks are the means around their 10% and 90% points. Its count includes its share of the bonds, so a formally empty shell has one too.", "What a shell has below the lowest energy that is counted, as in the 2s bands of N, O and F, is left out, so its count can be short.", "Energies are from the valence-band top, and states are counted down to −12 eV. A shell may have gaps between its marks, so its centre is a mean and needn't be a level. Weight in a distant band can pull a mark far out, and the centre too.", "The shares of the highest filled and the lowest empty state are means over any states that are degenerate with them. Those within 0.3 eV can differ, since a flatter band nearby can outweigh that state.", "The empty d shell of Ca is projected on for the shares, and not for the counts.", "The d shell of Ca is wide enough to take in part of the neighbours' states, so its weight in the filled states can be too high.", "The remaining notes are on the crystal's structure and ground state.", "The gap in r²SCAN is typically 20 to 30% too narrow, by our tests."], "caution": "Some of these results are doubtful; see the notes after them.", "values": {"filled_shells": {"P 3p": {"electrons_per_atom": 1.2, "centre_eV": -5.28, "lower_mark_eV": -9.6, "upper_mark_eV": -1.7}, "O 2p": {"electrons_per_atom": 5.0, "centre_eV": -2.51, "lower_mark_eV": -6.7, "upper_mark_eV": -0.3}}, "shares_within_0.3_eV_of_the_valence_band_top_percent": {"O 2p": 97, "P 3p": 1, "the rest": 2}, "shares_within_0.3_eV_of_the_conduction_band_bottom_percent": {"O 2p": 4, "Ca 3d": 1, "the rest": 95}, "shares_of_the_highest_filled_state_percent": {"O 2p": 98, "P 3p": 1, "the rest": 2}, "shares_of_the_lowest_empty_state_percent": {"O 2p": 2, "Ca 3d": 1, "the rest": 97}}, "structure": {"cell": {"a": 13.076, "b": 8.104, "c": 13.951, "beta": 95.87}, "sites": [["Na", "8f", 0.1642, 0.1219, 0.4681], ["Na", "8f", 0.1668, 0.3721, 0.9156], ["Ca", "4e", 0, 0.8774, 0.25], ["P", "8f", 0.0852, 0.1918, 0.1122], ["P", "8f", 0.0922, 0.4533, 0.6168], ["P", "8f", 0.2292, 0.3576, 0.253], ["O", "8f", 0.0009, 0.073, 0.1255], ["O", "8f", 0.0128, 0.3281, 0.6336], ["O", "8f", 0.0331, 0.3719, 0.1015], ["O", "8f", 0.1536, 0.1628, 0.0352], ["O", "8f", 0.153, 0.2088, 0.2153], ["O", "8f", 0.1599, 0.4287, 0.5389], ["O", "8f", 0.1591, 0.4846, 0.7187], ["O", "8f", 0.1776, 0.1466, 0.8007], ["O", "8f", 0.2398, 0.3583, 0.3596]], "relaxed_in": "r²SCAN", "starting_structure": "a measured one from the Crystallography Open Database"}, "ground_state": {"method": "r²SCAN", "program": "our DFT code", "energy_above_hull_meV_per_atom": 6, "magnetic_order": "none"}, "notes_on_the_results": {"notes": ["The rest of the states lies in shells that aren't named, such as most elements' outer s, or in no orbital, as between the atoms. At the conduction-band bottom it is so large that the named shells are a poor description. Most metals' empty p shells aren't projected on, so their neighbours' counts and shares take in part of that weight."]}, "run_times": {"this_property": ["Our DFT code, r²SCAN single point with density of states, 2 runs (58 atoms, 48 k-points, 256-point k-mesh for the density of states): 2.2 to 2.9 min each on 16 vCPUs (AMD EPYC).", "Of these, the runs added for the analysis of the shells (methods run: r²SCAN) used 47 vCPU-minutes.", "Of these, the runs added for the analysis of the band edges (methods run: r²SCAN) used 35 vCPU-minutes.", "A calculation may also rest on runs that weren't added for it."]}}